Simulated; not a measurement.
{"formula": "Y2IrPtSi4", "space_group": "Amm2", "property": "core-level shift in X-ray photoemission", "of": {"line": "Si 2p", "reference": "silicon, in space group 227"}, "method": {"name": "r²SCAN without spin–orbit coupling, with a core electron lifted to the Fermi level on one atom in a supercell of 48 atoms, and the valence electrons relaxed (ΔSCF). Our own script subtracts the reference crystal's result", "program": "VASP 6.6.1, with our DFT code and pydefect 0.10.1 for a charged supercell's images", "known_error": "In our tests on 43 lines of metals it missed the measured shifts by 0.3 eV on average, and Pd's and Pt's in intermetallics were about 0.6 too high."}, "notes": ["The reference is counted from its valence band's top, so the shift is higher than it would be from its Fermi level, by up to its gap. The reference's hole is corrected for its periodic images, and that is subtracted with it.", "The sites of Si are numbered as the structure lists them, and a value without a site is the mean over its atoms.", "A positive shift is a higher binding energy than the reference's. The initial-state part is from the level's depth in the ground state, and the screening part is positive where the hole is screened less well than in the reference. Satellites, vibrations and surfaces are left out.", "The level's depth is from the crystal's own cell, and the screening part from two runs of the supercell with the same settings, with the hole and without. There the hole's atom is a species of its own, and the others may have softer PAW files.", "The reference was calculated at its measured structure."], "values": {"binding_energy_from_the_fermi_level_eV": 99.07, "binding_energy_shift_eV": 0.28, "initial_state_part_eV": 0.64, "screening_part_eV": -0.36, "binding_energy_from_the_fermi_level_by_site_eV": {"Si1": 99.39, "Si2": 98.74, "Si3": 98.76, "Si4": 99.38}, "binding_energy_shift_by_site_eV": {"Si1": 0.6, "Si2": -0.05, "Si3": -0.03, "Si4": 0.59}, "initial_state_part_by_site_eV": {"Si1": 0.91, "Si2": 0.36, "Si3": 0.4, "Si4": 0.9}, "screening_part_by_site_eV": {"Si1": -0.31, "Si2": -0.41, "Si3": -0.43, "Si4": -0.31}, "counted_from": "the Fermi level", "reference_counted_from": "the valence band's top"}, "structure": {"cell": {"a": 4.166, "b": 4.131, "c": 16.723}, "sites": [["Y", "2a", 0, 0, 0], ["Y", "2b", 0.5, 0, 0.2094], ["Ir", "2a", 0, 0, 0.7833], ["Pt", "2b", 0.5, 0, 0.4311], ["Si", "2a", 0, 0, 0.355], ["Si", "2a", 0, 0, 0.6435], ["Si", "2b", 0.5, 0, 0.5719], ["Si", "2b", 0.5, 0, 0.8534]], "relaxed_in": "r²SCAN", "starting_structure": "a calculated one from the Open Quantum Materials Database"}, "ground_state": {"method": "r²SCAN", "program": "our DFT code", "energy_above_hull_meV_per_atom": 22, "magnetic_order": "none"}, "run_times": {"this_property": ["Our DFT code, r²SCAN DFPT permittivity and Born charges with their ground state (2 atoms, 9×9×9 k-mesh, further k-points of its own for the field's response): 3 s on 4 vCPUs (AMD EPYC).", "pydefect, image-charge correction: 2 s on 4 vCPUs (AMD EPYC).", "Its runs, timed or not, include those on its reference."]}}